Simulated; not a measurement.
{"formula": "RbN3", "space_group": "I4/mcm", "property": "Seebeck coefficient against doping and temperature", "of": {"carriers": "electrons"}, "method": {"name": "Boltzmann equation at a constant relaxation time, on HSE06's bands with spin–orbit coupling, as our own script fitted them to its levels and r²SCAN's", "program": "The DFT code and BoltzTraP2 26.3.1", "known_error": "In our only tests with gaps over 1 eV in r²SCAN, on three oxides and TiCoSb, whose gaps reach 2.2 eV, it fell short of all 14 measured coefficients, typically by a third."}, "notes": ["BoltzTraP2 interpolated the bands from 67 k-points that symmetry leaves distinct, and misses further points near the edges by about 1 meV.", "Each mass is that of one parabolic band with as many electrons and the same conductivity or Seebeck coefficient.", "The values without an axis are for grains of all orientations side by side.", "While one sign of carrier conducts, the coefficient depends on how the relaxation time changes with energy, and not on its length. The second set of values has scattering in proportion to the density of states, which in doped crystals missed measurements by more, nearly always falling short, and sometimes had the wrong sign.", "Doping only moves the Fermi level in the static crystal's bands, which is crude at 10²¹ per cm³. Phonon drag and polarons are left out, and whether the crystal can be so doped or so heated isn't calculated.", "The remaining notes are on the crystal's structure and ground state.", "r²SCAN makes azides too stable beside N₂. So an azide can seem stable though the real one would release energy by giving off N₂.", "The gap in r²SCAN is typically 20 to 30% too narrow, by our tests."], "structure": {"cell": {"a": 6.314, "c": 7.481}, "sites": [["Rb", "4a", 0, 0, 0.25], ["N", "4d", 0, 0.5, 0], ["N", "8h", 0.1318, 0.6318, 0]], "relaxed_in": "r²SCAN", "starting_structure": "a measured one from the Crystallography Open Database"}, "values": {"net_doping_per_cm3": [1e+18, 1e+19, 1e+20, 1e+21], "seebeck_coefficient_microvolt_per_K": {"300 K": [-520, -324, -145, -62], "600 K": [-628, -430, -242, -117], "900 K": [-704, -507, -314, -156]}, "seebeck_coefficient_with_scattering_by_density_of_states_microvolt_per_K": {"300 K": [-466, -272, -101, -7], "600 K": [-555, -358, -169, -34], "900 K": [-612, -415, -221, -64]}, "seebeck_coefficient_by_axis_microvolt_per_K": {"a": {"300 K": [-521, -325, -146, -62], "600 K": [-628, -431, -243, -114], "900 K": [-702, -504, -312, -150]}, "c": {"300 K": [-513, -316, -137, -66], "600 K": [-622, -425, -239, -143], "900 K": [-724, -527, -338, -199]}}, "conductivity_over_relaxation_time_1e18_per_ohm_m_s": {"300 K": [0.026, 0.26, 2.6, 22], "600 K": [0.025, 0.25, 2.4, 22], "900 K": [0.023, 0.23, 2.2, 20]}, "conductivity_over_relaxation_time_by_axis_1e18_per_ohm_m_s": {"a": {"300 K": [0.035, 0.35, 3.5, 31], "600 K": [0.033, 0.33, 3.3, 30], "900 K": [0.031, 0.31, 3.0, 27]}, "c": {"300 K": [0.0086, 0.086, 0.8, 5.8], "600 K": [0.0075, 0.075, 0.72, 6.4], "900 K": [0.0071, 0.071, 0.7, 6.9]}}, "fermi_level_above_the_conduction_band_bottom_eV": {"300 K": [-0.09, -0.03, 0.05, 0.24], "600 K": [-0.24, -0.12, 0.01, 0.22], "900 K": [-0.42, -0.24, -0.06, 0.18]}, "conductivity_mass_in_electron_masses": {"300 K": [1.1, 1.1, 1.1, 1.3], "600 K": [1.1, 1.1, 1.2, 1.3], "900 K": [1.2, 1.2, 1.3, 1.4]}, "seebeck_mass_in_electron_masses": {"300 K": [1.2, 1.2, 1.3, 2.1], "600 K": [1.4, 1.4, 1.5, 2.2], "900 K": [1.7, 1.7, 1.8, 2.2]}, "highest_power_factor_over_relaxation_time_1e10_W_per_m_K2_s": {"300 K": 8.6, "600 K": 30, "900 K": 50}, "doping_at_that_power_factor_per_cm3": {"300 K": 1e+21, "600 K": 1e+21, "900 K": 1e+21}, "seebeck_coefficient_at_that_power_factor_microvolt_per_K": {"300 K": -62, "600 K": -117, "900 K": -156}, "with_a_coefficient_of_at_least_100_microvolt_per_K": {"highest_power_factor_over_relaxation_time_1e10_W_per_m_K2_s": {"300 K": 5.5}, "doping_at_that_power_factor_per_cm3": {"300 K": 1e+20}, "seebeck_coefficient_at_that_power_factor_microvolt_per_K": {"300 K": -128}}, "gap_of_these_bands_eV": 5.54}, "ground_state": {"method": "r²SCAN", "program": "dft", "energy_above_hull_meV_per_atom": 0, "magnetic_order": "none"}, "notes_on_the_results": {"notes": ["The bands are r²SCAN's, corrected by a fit to HSE06's own levels at 57 k-points. Near the edges the fit misses a point that is left out of it by about 2 meV, on average.", "The bands have a gap of 5.54 eV, against a gap of 4.70 eV in r²SCAN with spin–orbit coupling.", "Within 0.3 eV of their bottom, the conduction bands have minima at the zone-boundary point k = (0, 0, 1) (one valley), at the zone-boundary point k = (0, 0, 1) (one valley, 0.20 eV higher) and at the zone-boundary point k = (0.5, 0.5, 0) (2 valleys, 0.28 eV higher). Here k is in the reciprocal axes of the conventional cell. Valleys with a barrier of under 15 meV between them count as one.", "The highest power factor is sought among the dopings of 10¹⁷ to 10²¹ per cm³ that give the coefficient the carriers' own sign, and leave the Fermi level within 0.5 eV of the gap. At 300, 600 and 900 K it is still rising at one of those limits. At 300 K its coefficient is under 100 μV/K in size, so the carriers' own conduction of heat would leave a poor thermoelectric."]}, "run_times": {"this_property": ["r²SCAN+SOC single point with band energies, 2 runs (8 atoms, 75 k-points): 4 s (bands at 51 k-points) and 8 s (bands at 40 k-points) on 16 vCPUs (AMD EPYC).", "r²SCAN+SOC single point with band energies (8 atoms, 75 k-points, bands at 9 k-points): 9 s on 4 vCPUs (AMD EPYC).", "Gaussian-process model of a hybrid's correction to the bands, 3 runs: 1 s each on 4 vCPUs, summing to 3 s.", "HSE06+SOC single point with band energies, 2 runs (8 atoms, 45 k-points, light settings): 31 s (bands at 20 k-points) and 43 s (bands at 28 k-points) on 16 vCPUs (AMD EPYC).", "BoltzTraP2, band interpolation and Boltzmann transport (8 atoms, 8 bands, 67 irreducible k-points): 5 s on 4 vCPUs (AMD EPYC).", "BoltzTraP2, band interpolation and search for valleys (8 atoms, 8 bands, 67 irreducible k-points): 3 s on 4 vCPUs (AMD EPYC).", "Together these used 24 vCPU-minutes."]}}